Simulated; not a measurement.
{"formula": "SrCuAu2", "space_group": "R-3m", "property": "plasma frequency and Fermi velocity", "method": {"name": "r²SCAN", "program": "The DFT code and BoltzTraP2 26.3.1", "known_error": "In our tests on 28 metals, its plasma frequencies missed the measured ones by 13% in the median and were mostly too high, most of all in the magnets Fe and FeSn, at 1.7 and 2.6 times the measured."}, "notes": ["BoltzTraP2 interpolated the bands from 638 irreducible k-points. The sums over the Fermi surface are at 300 K, without spin–orbit coupling. The plasma frequency is Drude's, unscreened. All electrons are taken to have one mean free path λ, which isn't calculated. Correlations that make electrons heavier are left out."], "structure": {"cell": {"a": 4.457, "c": 15.803}, "sites": [["Sr", "3a", 0, 0, 0], ["Cu", "3b", 0, 0, 0.5], ["Au", "6c", 0, 0, 0.2055]], "relaxed_in": "r²SCAN", "starting_structure": "a calculated one from the Alexandria database"}, "values": {"plasma_frequency_eV": 4.87, "rms_fermi_velocity_1e5_m_per_s": 9.17, "resistivity_times_mean_free_path_1e-16_ohm_m2": 19.8, "lowest_plasma_frequency_eV": 2.78, "highest_plasma_frequency_eV": 5.63, "resistivity_times_mean_free_path_along_best_axis_1e-16_ohm_m2": 15.5, "resistivity_times_mean_free_path_along_worst_axis_1e-16_ohm_m2": 44.0}, "ground_state": {"method": "r²SCAN", "program": "dft", "energy_above_hull_meV_per_atom": 98, "magnetic_order": "none"}, "notes_on_the_results": {"notes": ["The plasma frequency is 5.63 eV in the ab plane and 2.78 along c, with a root mean square of 4.87. On their own k-mesh, these sums have 0.24 states per eV and atom at the Fermi level.", "The resistivity times λ is 15.5 × 10⁻¹⁶ Ω m² in the ab plane and 44.0 along c, with a harmonic mean of 19.8."]}, "run_times": {"this_property": ["r²SCAN single point with band energies, 4 runs (4 atoms, 675 k-points): from 12 s (bands at 101 k-points) to 20 s (bands at 320 k-points) on 4 vCPUs (Intel Xeon), summing to 70 s.", "r²SCAN single point with band energies (4 atoms, 675 k-points, bands at 638 k-points): 8 s on 16 vCPUs (Intel Xeon).", "BoltzTraP2, band interpolation and Boltzmann transport, 3 runs (4 atoms, 3 bands): from 7 s (101 irreducible k-points) to 9 s (264 irreducible k-points) on 4 vCPUs (AMD EPYC), summing to 23 s.", "Together these used 8.3 vCPU-minutes."]}}